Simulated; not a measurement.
{"material": "amorphous SiO₂/largely crystalline HfO₂ with an oxide layer of 75% Ac and 25% Lu", "family": "dipole layers between amorphous silica and largely crystalline hafnia", "design": {"dopant": "Ac", "codopant": "Lu", "share": 25}, "added_cations_1e14_per_cm2": {"Ac": 5.44, "Lu": 1.81}, "method": "Learned potentials made this structure. NEP89 quenched the two films, and PET-MAD relaxed them, and then, with every mass set to 25 u, melted the middle of the stack at 5000 K, held it at 3200 K for 4.5 ps, cooled it to 1400 K in 9 ps and then to 100 K, and relaxed it. r²SCAN at 500 eV (PAW, Γ point, dipole correction) then relaxed it for up to 12 steps, towards 0.12 eV/Å. Atoms tagged 0 stayed where the potentials put them, and those tagged 2 moved as one body. The undoped stacks' and crystalline oxides' values were calculated beforehand in the DFT code, with the same PAW files. A threshold shift is the vacuum step of a blank, which is the same stack with a layer of HfO₂, less this stack's.", "check_against_measurements": "This method missed its check: for six elements, differences between mean shifts were 0.32 V off, where 0.25 was allowed and predicting no change gives 0.44. That supports a large change's direction, and not its size. The other quantities are unchecked. No measured shift was compared for Ac. No measured shift was compared for Lu.", "limits": "There is no silicon channel, gate metal or fixed charge, and the layer was put at the interface by hand. The potentials have no explicit long-range electrostatics. PET-MAD's energies favour large dipoles more than r²SCAN's do, so it probably exaggerates differences between layers. The slab's free faces can set its gap. The melt's height is fixed by an assumed volume for each oxide, which the added thickness mostly repeats.", "note": "This is one small glass. Its step scatters from glass to glass by 0.6 to 1.2 V, depending on the layer, so only the mean of many is a prediction. A state's shares are as the DFT code divides it among the atoms, and another division would give other shares.", "zero_of_the_shifts": "The blank only adds HfO₂ to HfO₂, which should shift nothing, yet its vacuum step lies 0.26 ± 0.05 V from that of the stack with no layer, for an unknown cause. So the zero of these shifts is unsure by about that much, and those from the blank were mostly more negative than the measured ones.", "threshold_shift_of_all_cells_V": {"mean": -0.499, "standard_error": 0.071, "cells": 128, "mean_from_the_stack_with_no_layer": -0.234}, "r2SCAN": {"vacuum_step_hafnia_less_silica_eV": -1.316, "slab_gap_eV": 3.81, "highest_filled_state_shares": {"Si": 0.02, "O": 0.95, "Hf": 0.0, "Ac": 0.03, "Lu": 0.0}, "lowest_empty_state_shares": {"Si": 0.03, "O": 0.52, "Hf": 0.14, "Ac": 0.29, "Lu": 0.01}, "threshold_shift_V": 0.068, "largest_force_left_eV_per_angstrom": 0.445, "dopants": {"Ac": {"effective_coordination_number": 4.9, "oxygen_bond_angstrom": 2.479, "share_of_its_oxygens_on_Si": 0.72, "share_of_its_oxygens_on_Hf": 0.32}, "Lu": {"effective_coordination_number": 4.88, "oxygen_bond_angstrom": 2.173, "share_of_its_oxygens_on_Si": 0.62, "share_of_its_oxygens_on_Hf": 0.38}}, "Si_O_Si_bridges": 38, "oxygens_on_one_Si": 20, "O_O_bonds": 0}, "structure_from_the_learned_potentials": {"cell_angstrom": [10.5, 10.5, 30.0], "elements": "Si O O O O O O Si O Si O O Si O Si Si O O O O O O O Si O Si Si Si O Si O O Si O Si O O O Si Si O O O O O O Si Si O O O O O O Si Si O O O O O Si Si O O O O Si O Si O Si Hf O O Hf O O Hf Hf Hf O O Hf O O Hf O O O O O O Hf Hf O O Hf O O O O O O O O Hf O O Hf O O Hf Hf O O Hf O O O O O O Hf O Hf O O O Hf O O O Hf Hf Hf Hf O O O O O Hf Hf O Ac O Ac O Lu O O O Ac Ac Ac Lu O O O O Ac O O", "tags": "11101010101011101001100101010110001111101001011000011100110100110100000121111222111222112121221211121112111222122122121122212111121221212121222211111111111111111111", "positions_angstrom": [[8.74, 7.826, 13.761], [1.6, 4.142, 17.251], [7.449, 7.212, 14.542], [4.388, 4.452, 6.311], [2.63, 9.042, 12.094], [7.135, 4.186, 6.244], [9.357, 4.222, 12.457], [8.097, 5.47, 6.62], [8.159, 2.083, 11.969], [2.338, 1.19, 6.056], [6.466, 1.373, 10.056], [5.652, 2.505, 7.689], [5.724, 7.661, 9.865], [6.73, 6.4, 10.265], [0.697, 5.448, 17.522], [0.326, 8.301, 8.681], [6.823, 8.817, 10.201], [5.387, 7.601, 8.289], [7.51, 8.94, 7.222], [2.382, 0.76, 13.457], [6.901, 2.342, 14.541], [2.685, 3.723, 8.024], [7.8, 0.941, 7.813], [10.47, 5.595, 14.801], [9.202, 10.196, 5.667], [7.963, 3.698, 11.879], [0.176, 9.542, 5.998], [2.627, 7.908, 10.875], [9.549, 5.746, 5.919], [3.849, 9.381, 16.234], [8.631, 10.361, 10.908], [5.148, 8.707, 6.027], [6.307, 1.23, 8.46], [0.181, 9.492, 7.612], [2.348, 9.629, 13.644], [6.584, 4.1, 12.615], [9.493, 8.166, 9.652], [2.051, 6.452, 11.196], [7.291, 5.204, 9.337], [5.132, 10.328, 6.283], [8.557, 8.015, 12.132], [1.743, 5.409, 6.083], [5.978, 4.854, 8.525], [4.435, 2.807, 13.652], [0.517, 6.892, 7.89], [1.025, 2.892, 9.704], [5.864, 3.505, 13.992], [0.481, 6.482, 6.316], [0.49, 7.967, 5.531], [2.345, 2.781, 5.598], [3.814, 0.568, 5.738], [4.269, 7.849, 10.553], [1.663, 8.496, 9.636], [9.106, 4.828, 15.255], [2.765, 4.144, 6.453], [6.256, 7.944, 6.958], [7.963, 4.115, 10.31], [6.278, 0.245, 12.336], [8.501, 5.274, 8.195], [3.371, 8.015, 16.962], [6.557, 0.323, 5.621], [7.849, 10.387, 6.551], [7.374, 0.793, 11.345], [3.647, 9.296, 14.595], [1.267, 0.123, 5.426], [0.946, 4.375, 14.356], [5.297, 0.058, 7.909], [2.272, 2.344, 8.769], [1.971, 1.234, 7.639], [5.749, 4.013, 7.135], [7.004, 6.656, 6.34], [8.389, 8.77, 10.722], [9.985, 2.206, 24.139], [4.277, 9.283, 18.988], [7.15, 5.704, 18.947], [0.491, 5.676, 20.502], [9.862, 0.415, 20.656], [3.588, 3.954, 24.565], [2.145, 7.453, 23.044], [4.736, 5.703, 24.132], [3.075, 3.983, 18.874], [5.402, 9.868, 16.346], [7.069, 7.49, 20.874], [9.984, 5.705, 24.147], [5.985, 5.704, 22.547], [6.027, 0.453, 24.513], [0.449, 2.195, 20.421], [1.912, 4.088, 20.731], [8.836, 7.456, 24.574], [8.067, 7.429, 17.139], [8.839, 0.462, 24.573], [1.875, 0.335, 20.872], [8.837, 3.954, 24.569], [4.734, 9.2, 24.137], [0.453, 9.138, 20.45], [0.735, 9.198, 22.562], [4.603, 3.811, 20.314], [8.341, 3.838, 19.068], [9.847, 3.985, 20.621], [0.778, 3.956, 24.512], [7.128, 3.952, 20.859], [4.192, 5.734, 18.782], [4.605, 7.431, 20.577], [3.263, 9.202, 22.75], [9.575, 9.193, 18.822], [4.05, 2.814, 17.6], [3.204, 7.555, 19.017], [8.515, 2.206, 22.75], [0.779, 0.455, 24.512], [7.401, 7.455, 23.04], [9.556, 2.148, 18.876], [3.587, 7.453, 24.564], [9.986, 9.204, 24.149], [5.675, 5.682, 20.363], [8.514, 9.207, 22.763], [3.259, 5.704, 22.748], [8.406, 0.404, 19.165], [0.742, 2.204, 22.556], [1.916, 2.126, 19.013], [7.104, 0.41, 20.92], [0.733, 5.708, 22.56], [3.266, 2.202, 22.755], [6.028, 3.96, 24.512], [5.81, 2.235, 20.58], [3.588, 0.451, 24.568], [5.685, 9.234, 20.457], [7.018, 9.224, 18.954], [2.934, 0.156, 16.854], [7.738, 3.677, 17.149], [7.402, 0.456, 23.045], [9.793, 7.314, 20.476], [8.513, 5.706, 22.759], [6.027, 7.45, 24.508], [8.227, 7.55, 19.144], [7.398, 3.956, 23.04], [2.938, 0.356, 19.077], [4.734, 2.203, 24.144], [6.997, 2.067, 18.992], [5.988, 2.21, 22.562], [1.602, 6.128, 18.719], [0.778, 7.456, 24.522], [5.988, 9.199, 22.555], [2.15, 3.953, 23.039], [2.151, 0.452, 23.041], [3.412, 1.83, 9.775], [2.468, 2.556, 15.452], [5.744, 4.559, 15.191], [4.135, 1.112, 11.832], [10.05, 6.815, 13.818], [7.364, 5.583, 16.167], [4.537, 0.758, 20.294], [1.065, 9.088, 14.357], [0.513, 6.354, 16.197], [0.442, 4.839, 10.682], [9.312, 2.516, 14.569], [0.264, 9.648, 16.416], [7.309, 9.019, 16.034], [8.201, 0.294, 17.006], [1.688, 9.218, 18.838], [8.916, 9.238, 14.596], [0.442, 1.417, 15.736], [6.118, 1.867, 16.769], [1.874, 7.467, 20.862], [9.823, 5.306, 18.409]]}, "structure_after_r2SCAN": {"cell_angstrom": [10.5, 10.5, 30.0], "elements": "Si O O O O O O Si O Si O O Si O Si Si O O O O O O O Si O Si Si Si O Si O O Si O Si O O O Si Si O O O O O O Si Si O O O O O O Si Si O O O O O Si Si O O O O Si O Si O Si Hf O O Hf O O Hf Hf Hf O O Hf O O Hf O O O O O O Hf Hf O O Hf O O O O O O O O Hf O O Hf O O Hf Hf O O Hf O O O O O O Hf O Hf O O O Hf O O O Hf Hf Hf Hf O O O O O Hf Hf O Ac O Ac O Lu O O O Ac Ac Ac Lu O O O O Ac O O", "tags": "11101010101011101001100101010110001111101001011000011100110100110100000121111222111222112121221211121112111222122122121122212111121221212121222211111111111111111111", "positions_angstrom": [[8.798, 7.58, 13.631], [2.033, 3.989, 17.196], [7.528, 6.918, 14.409], [4.388, 4.452, 6.311], [2.627, 9.048, 11.968], [7.135, 4.186, 6.244], [9.157, 4.174, 12.503], [8.097, 5.47, 6.62], [8.117, 2.026, 11.918], [2.338, 1.19, 6.056], [6.451, 1.278, 10.06], [5.652, 2.505, 7.689], [5.76, 7.636, 9.854], [6.75, 6.376, 10.257], [0.926, 5.169, 17.323], [0.326, 8.301, 8.681], [6.86, 8.797, 10.152], [5.387, 7.601, 8.289], [7.51, 8.94, 7.222], [2.301, 0.646, 13.368], [6.829, 2.21, 14.402], [2.685, 3.723, 8.024], [7.8, 0.941, 7.813], [10.51, 5.305, 14.573], [9.202, 10.196, 5.667], [7.835, 3.635, 11.82], [0.176, 9.542, 5.998], [2.661, 7.881, 10.799], [9.549, 5.746, 5.919], [3.942, 9.228, 16.027], [8.666, 10.301, 10.948], [5.148, 8.707, 6.027], [6.307, 1.23, 8.46], [0.181, 9.492, 7.612], [2.337, 9.515, 13.537], [6.416, 3.986, 12.512], [9.505, 8.171, 9.622], [2.143, 6.441, 11.197], [7.306, 5.171, 9.326], [5.132, 10.328, 6.283], [8.561, 7.866, 12.044], [1.743, 5.409, 6.083], [5.978, 4.854, 8.525], [4.356, 2.61, 13.521], [0.517, 6.892, 7.89], [1.067, 2.789, 9.772], [5.757, 3.343, 13.883], [0.481, 6.482, 6.316], [0.49, 7.967, 5.531], [2.345, 2.781, 5.598], [3.814, 0.568, 5.738], [4.314, 7.874, 10.537], [1.695, 8.483, 9.587], [9.208, 4.545, 15.154], [2.765, 4.144, 6.453], [6.256, 7.944, 6.958], [7.862, 4.004, 10.258], [6.315, 0.112, 12.339], [8.501, 5.274, 8.195], [3.445, 7.85, 16.737], [6.557, 0.323, 5.621], [7.849, 10.387, 6.551], [7.37, 0.702, 11.334], [3.708, 9.213, 14.398], [1.267, 0.123, 5.426], [0.964, 4.158, 13.89], [5.297, 0.058, 7.909], [2.272, 2.344, 8.769], [1.971, 1.234, 7.639], [5.749, 4.013, 7.135], [7.004, 6.656, 6.34], [8.412, 8.722, 10.694], [10.031, 1.943, 23.927], [4.389, 9.09, 18.764], [7.234, 5.436, 18.76], [0.538, 5.442, 20.257], [9.924, 0.134, 20.483], [3.633, 3.692, 24.354], [2.191, 7.19, 22.832], [4.782, 5.44, 23.92], [3.229, 3.608, 18.969], [5.524, 9.584, 16.128], [7.13, 7.205, 20.695], [10.029, 5.442, 23.936], [6.031, 5.441, 22.335], [6.073, 0.19, 24.301], [0.475, 1.912, 20.226], [1.979, 3.856, 20.551], [8.882, 7.193, 24.362], [8.203, 7.096, 16.985], [8.885, 0.199, 24.362], [1.931, 0.123, 20.69], [8.882, 3.691, 24.357], [4.78, 8.937, 23.926], [0.562, 8.886, 20.226], [0.781, 8.935, 22.35], [4.659, 3.672, 20.456], [8.408, 3.53, 18.872], [9.911, 3.73, 20.45], [0.824, 3.694, 24.3], [7.182, 3.638, 20.633], [4.204, 5.412, 18.645], [4.671, 7.196, 20.327], [3.309, 8.939, 22.538], [9.659, 8.922, 18.648], [4.472, 2.035, 18.48], [3.285, 7.35, 18.763], [8.56, 1.943, 22.538], [0.825, 0.192, 24.3], [7.446, 7.192, 22.829], [9.618, 1.852, 18.698], [3.633, 7.19, 24.353], [10.032, 8.941, 23.937], [5.754, 5.448, 20.194], [8.559, 8.944, 22.551], [3.305, 5.44, 22.537], [8.459, 0.134, 19.007], [0.788, 1.941, 22.345], [1.93, 1.888, 18.822], [7.18, 0.143, 20.713], [0.779, 5.445, 22.348], [3.312, 1.939, 22.544], [6.074, 3.697, 24.301], [5.76, 1.951, 20.299], [3.634, 0.188, 24.357], [5.743, 8.99, 20.272], [7.088, 8.94, 18.745], [3.145, 0.068, 16.673], [7.748, 3.391, 16.978], [7.447, 0.193, 22.834], [9.847, 7.031, 20.278], [8.558, 5.443, 22.547], [6.073, 7.187, 24.296], [8.285, 7.298, 18.966], [7.444, 3.693, 22.828], [3.149, 0.203, 18.994], [4.78, 1.94, 23.933], [7.096, 1.768, 18.821], [6.034, 1.947, 22.35], [1.553, 6.153, 18.467], [0.823, 7.192, 24.31], [6.034, 8.936, 22.343], [2.195, 3.69, 22.828], [2.196, 0.189, 22.83], [3.491, 1.829, 9.689], [2.46, 2.35, 15.191], [5.626, 4.351, 15.137], [4.127, 0.829, 11.658], [10.099, 6.551, 13.622], [7.406, 5.283, 16.015], [4.602, 0.303, 20.482], [1.136, 8.846, 14.276], [0.726, 5.94, 15.921], [0.746, 4.567, 11.253], [9.226, 2.219, 14.393], [0.361, 9.501, 16.346], [7.415, 8.711, 15.92], [8.234, 0.052, 16.832], [1.821, 9.06, 18.653], [8.997, 8.964, 14.491], [0.463, 1.264, 15.603], [6.156, 1.518, 16.612], [1.942, 7.222, 20.665], [10.066, 4.82, 18.174]]}, "run_times": ["melt and quench of 2 cells with the learned potential PET-MAD, 64 runs (164 atoms): 3,224 to 7,169 s each on 4 vCPUs (AMD EPYC, Intel Xeon).", "r²SCAN relaxation, 128 runs (164 atoms): 343 to 2,541 s each on 16 vCPUs (AMD EPYC, Intel Xeon).", "HSE06 single point, 4 runs (164 atoms): 760 to 2,092 s each on 16 vCPUs (AMD EPYC, Intel Xeon)."]}